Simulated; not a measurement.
{"formula": "Ti2Ni2Cu2InAl", "space_group": "P-4m2", "property": "electric field gradients and quadrupole couplings", "method": {"name": "r²SCAN", "program": "our DFT code", "known_error": "In our tests on 74 crystals, 83 quadrupole couplings of various elements lay typically 10% from the measured ones, and within 25% four times in five, though small ones can be far off."}, "notes": ["The gradients are for atoms at rest. Vzz is the tensor's principal value of largest size. A coupling is the size of eQVzz/h, for the isotope's tabulated quadrupole moment Q (Stone, IAEA, INDC(NDS)-0833, 2021). A site's number counts its element's sites in the structure's order.", "Spin–orbit coupling is left out, which can move the gradients at and beside In. In our tests it moved some heavy elements' by next to nothing, and Bi's in Bi₂Se₃ by over half.", "The gradient at Ni is less sure than the known error says. In our repeats of gradients over 0.3 × 10²¹ V/m² that passed our other checks, our DFT code's and VASP's sizes differed by over a quarter at 17 of 48 sites of Ni and 12 of 44 of Ir, against 4% of all others."], "caution": "Some of these results are doubtful; see the notes after them.", "values": {"sites": {"Ti1": {"Vzz_1e21_V_per_m2": -1.08, "asymmetry": 0.0, "isotope": "49Ti", "quadrupole_coupling_size_MHz": 6.42, "highest_NQR_line_MHz": 1.38}, "Ti2": {"Vzz_1e21_V_per_m2": 1.62, "asymmetry": 0.0, "isotope": "49Ti", "quadrupole_coupling_size_MHz": 9.67, "highest_NQR_line_MHz": 2.07}, "Ni": {"Vzz_1e21_V_per_m2": 1.21, "asymmetry": 0.58, "isotope": "61Ni", "quadrupole_coupling_size_MHz": 4.74, "highest_NQR_line_MHz": 2.5}, "Cu": {"Vzz_1e21_V_per_m2": 1.07, "asymmetry": 0.56, "Vzz_axis": "at right angles to c", "isotope": "63Cu", "quadrupole_coupling_size_MHz": 5.72, "highest_NQR_line_MHz": 3.01}, "In": {"Vzz_1e21_V_per_m2": 0.21, "asymmetry": 0.0, "isotope": "115In", "quadrupole_coupling_size_MHz": 3.96, "highest_NQR_line_MHz": 0.659}, "Al": {"Vzz_1e21_V_per_m2": 0.31, "asymmetry": 0.0, "isotope": "27Al", "quadrupole_coupling_size_MHz": 1.11, "highest_NQR_line_MHz": 0.334}}}, "structure": {"cell": {"a": 4.237, "c": 6.076}, "sites": [["Ti", "1a", 0, 0, 0], ["Ti", "1c", 0.5, 0.5, 0.5], ["Ni", "2g", 0, 0.5, 0.2702], ["Cu", "2g", 0, 0.5, 0.731], ["In", "1b", 0.5, 0.5, 0], ["Al", "1d", 0, 0, 0.5]], "relaxed_in": "r²SCAN", "starting_structure": "a calculated one from the Open Quantum Materials Database"}, "ground_state": {"method": "r²SCAN", "program": "our DFT code", "energy_above_hull_meV_per_atom": 6, "magnetic_order": "none"}, "notes_on_the_results": {"notes": ["By Löwdin's projections, Cu's d orbitals hold 9.70 electrons, and dxy + dx²−y² − (dxz + dyz)/2 − dz² is 0.00, with z along the axis of Vzz. These counts move charge from anions to cations, so they compare only between sites with like neighbours, and to about 0.03 electron. A positive imbalance makes Vzz more positive, but uneven p orbitals, which aren't counted, often outweigh it.", "At Ti1, Ti2, Ni, In and Al, a coarser mesh of k-points may change the gradient by up to a quarter, or by 0.04 × 10²¹ V/m² where it is small."]}, "run_times": {"this_property": ["Our DFT code, r²SCAN single point with electric field gradients (8 atoms, 3,528 k-points): 32 s on 16 vCPUs (AMD EPYC).", "Our DFT code, r²SCAN single point with electric field gradients (8 atoms, 1,694 k-points): 55 s on 4 vCPUs (AMD EPYC).", "Our DFT code, r²SCAN single point (8 atoms, 810 k-points): 33 s on 4 vCPUs (AMD EPYC).", "Together these used 14 vCPU-minutes."]}}